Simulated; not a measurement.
{"formula": "Ta3Ru2Rh", "space_group": "P4/mmm", "property": "orbital make-up of the electronic states", "method": {"name": "r²SCAN, with Löwdin's projections of the states", "program": "our DFT code", "known_error": "In our tests on 61 crystals, our DFT code and VASP agreed within 0.05 eV on a centre and 1 point on a share nine times in ten, but another choice of orbitals often changes a share by 10 to 60% of itself, and typically moves a centre by 0.1 eV, or by 0.3 for an early metal's d and 0.7 for a metal's p."}, "notes": ["Our DFT code projects the states on free atoms' orbitals, made orthogonal by Löwdin's method, and our own script averages over energy, so counts and shares are approximate.", "A shell's centre is the mean energy of the middle 80% of its filled states, over all its element's atoms, and its marks are the means around their 10% and 90% points. Its count includes its share of the bonds, so a formally empty shell has one too.", "Energies are from the Fermi level, and states are counted down to −12 eV, or −17 for Ta 5d. A shell may have gaps between its marks, so its centre is a mean and needn't be a level. Weight in a distant band can pull a mark far out, and the centre too.", "Densities of states are of both spins, and are converged to about 5%, except beside narrow peaks and in dips. Those at the Fermi level are averaged over about 0.1 eV, so beside a steep edge they take in its tail.", "The rest of the states lies in shells that aren't named, such as most elements' outer s, or in no orbital, as between the atoms. Most metals' empty p shells aren't projected on, so their neighbours' counts and shares take in part of that weight.", "These states are calculated without spin–orbit coupling, which would split Ta 5d."], "values": {"filled_shells": {"Ta 5d": {"electrons_per_atom": 3.8, "centre_eV": -3.13, "lower_mark_eV": -5.4, "upper_mark_eV": -0.5}, "Ru 4d": {"electrons_per_atom": 7.3, "centre_eV": -3.35, "lower_mark_eV": -5.3, "upper_mark_eV": -1.4}, "Rh 4d": {"electrons_per_atom": 8.2, "centre_eV": -3.2, "lower_mark_eV": -4.9, "upper_mark_eV": -1.2}}, "states_at_the_fermi_level_per_eV_per_atom": 0.62, "mean_states_per_eV_per_atom_in_ranges_from_the_fermi_level": {"−1.5 to 0 eV": 0.64, "−0.3 to 0 eV": 0.69, "0 to 0.3 eV": 0.59, "0 to 1.5 eV": 0.92}, "shares_at_the_fermi_level_percent": {"Ta 5d": 61, "Ru 4d": 19, "Rh 4d": 9, "the rest": 11}, "states_at_the_fermi_level_per_eV_per_atom_of_its_element": {"Ta 5d": 0.75, "Ru 4d": 0.35, "Rh 4d": 0.35}}, "structure": {"cell": {"a": 2.995, "c": 10.564}, "sites": [["Ta", "1a", 0, 0, 0], ["Ta", "2g", 0, 0, 0.3258], ["Ru", "2h", 0.5, 0.5, 0.1526], ["Rh", "1d", 0.5, 0.5, 0.5]], "relaxed_in": "r²SCAN", "starting_structure": "a calculated one from the Alexandria database"}, "ground_state": {"method": "r²SCAN", "program": "our DFT code", "energy_above_hull_meV_per_atom": 70, "magnetic_order": "none"}, "notes_on_the_results": {"notes": ["Within 1.5 eV of the Fermi level the density of states, per eV and atom and averaged over about 0.1 eV, is highest (1.27) at the upper end of that range. Within 1.5 eV of the Fermi level it is lowest (0.42) at −1.25 eV."]}, "run_times": {"this_property": ["Our DFT code, r²SCAN single point with density of states (6 atoms, 576 k-points, 3,388-point k-mesh for the density of states): 36 s on 4 vCPUs (AMD EPYC)."]}}